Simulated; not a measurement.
{"formula": "NaBiW2O8", "space_group": "I-4", "property": "band gap", "method": {"name": "HSE06, without phonons or spin–orbit coupling, but for the values that name the coupling", "program": "dft"}, "notes": ["HSE06's band edges were sought on its k-mesh, at points where the ground state's bands lie at or near their edges, and where its own levels pointed to a narrower gap. So a place that symmetry doesn't fix is usually taken from those bands, and is only rough.", "The change that spin–orbit coupling makes to the gap is from HSE06 made self-consistent with it.", "Coordinates of k are in the reciprocal axes of the conventional cell."], "values": {"band_gap_eV": 4.22, "gap_type": "indirect", "valence_top_at": "zone-boundary point k = (0.5, 0.5, 0.5)", "conduction_bottom_at": "near k = (0.49, 0.04, 0)", "least_direct_gap_eV": 4.74, "least_direct_gap_at": "zone-boundary point k = (0.5, 0, 0.5)", "band_gap_with_spin_orbit_eV": 3.64, "least_direct_gap_with_spin_orbit_eV": 4.02}, "measured": ["Measured on NaBi(WO4)2 (alloy, I41/a): band gap 3.6 eV (10 K, optical transmission).", "Measured on NaBi(WO4)2 (alloy, I41/a): band gap 3.5 eV (300 K, optical transmission).", "Measured on NaBi(WO4)2 (alloy, I41/a): band gap 3.47 eV (optical absorption)."], "structure": {"cell": {"a": 5.277, "c": 11.406}, "sites": [["Na", "2a", 0, 0, 0], ["Bi", "2c", 0, 0.5, 0.25], ["W", "2b", 0, 0, 0.5], ["W", "2d", 0, 0.5, 0.75], ["O", "8g", 0.1497, 0.238, 0.4123], ["O", "8g", 0.1572, 0.7395, 0.834]], "relaxed_in": "r²SCAN", "starting_structure": "a calculated one from the Materials Project"}, "ground_state": {"method": "r²SCAN", "program": "dft", "energy_above_hull_meV_per_atom": 0, "band_gap_eV": 3.44, "band_gap_with_spin_orbit_eV": 2.92, "magnetic_order": "none"}, "notes_on_the_results": {"on_the_method": {"known_error": "In our tests on 35 oxides of early transition metals to which it gave over 4 eV, HSE06's gap was always wider than the measured one, mostly an edge of absorption, by 1.0 eV on average."}}, "run_times": {"this_property": ["HSE06 single point with band energies, 2 runs (12 atoms, 32 k-points): 11 s (bands at 3 k-points) and 34 s (bands at 4 k-points) on 16 vCPUs.", "HSE06+SOC single point with band energies (12 atoms, 32 k-points, bands at 4 k-points): 87 s on 16 vCPUs (AMD EPYC).", "Together these used 35 vCPU-minutes."]}}